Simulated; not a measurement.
{"formula": "Rb2Li3GaS4", "space_group": "Ibam", "property": "refractive index and optical absorption", "method": {"name": "r²SCAN by independent particles, moved to HSE06's gap, without excitons, local fields, phonons or spin–orbit coupling", "program": "dft", "known_error": "In our tests on 54 crystals with direct gaps over 1.2 eV, it missed the refractive index measured below the gap by 3% on average, while Abbe numbers were about a quarter too high, and absorption near the edge was often only half the measured."}, "notes": ["The remaining notes are on the crystal's structure and ground state.", "The gap in r²SCAN is typically 20 to 30% too narrow, by our tests."], "structure": {"cell": {"a": 5.751, "b": 11.444, "c": 13.496}, "sites": [["Rb", "8j", 0.2405, 0.1247, 0], ["Li", "4a", 0, 0, 0.25], ["Li", "8g", 0, 0.2431, 0.25], ["Ga", "4b", 0.5, 0, 0.25], ["S", "16k", 0.2308, 0.3816, 0.1539]], "relaxed_in": "r²SCAN", "starting_structure": "a guess, made by putting other elements into another crystal's structure, and relaxing or resizing it with learned potentials"}, "values": {"refractive_index_at_long_wavelengths": 1.96, "electronic_permittivity": 3.86, "refractive_index_at_589_nm": 2.02, "refractive_index_at_589_nm_by_polarisation": {"along a": 2.03, "along b": 2.03, "along c": 2.01}, "birefringence_at_long_wavelengths": 0.022, "birefringence_at_589_nm": 0.024, "abbe_number": 23, "onset_of_direct_absorption_at_1_per_μm_eV": 4.41, "onset_above_band_gap_eV": 0.16, "onset_of_direct_absorption_at_10_per_μm_eV": 4.73, "direct_absorption_at_589_nm_per_μm": 0, "efficiency_of_an_ideal_solar_cell_0.5_μm_thick_by_direct_absorption_percent": 0.0}, "ground_state": {"method": "r²SCAN", "program": "dft", "energy_above_hull_meV_per_atom": 0, "magnetic_order": "none"}, "notes_on_the_results": {"notes": ["Every transition is moved up by 0.50 eV, which makes the least direct gap 4.40 eV, as in HSE06. The band gap in HSE06 is 4.25 eV, and without phonons nothing is absorbed between the two.", "The transition across r²SCAN's least direct gap, at Γ, is allowed: its Kane energy 2|p|²/m is 7.59 eV, as a mean over polarisations (7.3 along a, 7.6 along b and 7.9 along c). That is summed over the 3 transitions within about 0.03 eV of the lowest.", "The polarisations' onsets lie close together: their spread, from where one reaches 1 per μm to where all do, is 0.03 eV.", "Up to 11 eV, the mean ε₂, smoothed by 0.1 eV, has peaks of 8.7 at 7.2 eV and 6.4 at 8.7 eV.", "The onsets share the error of HSE06's gap. In our tests on crystals other than halides to which it gave 4 to 6 eV, HSE06 missed 14 measured band gaps by 0.4 eV on average, nearly always too narrow, and 28 edges of absorption by as much, either way."]}, "run_times": {"this_property": ["HSE06 single point with band energies (20 atoms, 24 k-points, bands at 5 k-points): 25 s on 16 vCPUs (AMD EPYC).", "r²SCAN single point with independent-particle optics (20 atoms, 45 k-points, 148 bands, k·p interpolation between the k-points): 76 s on 4 vCPUs (AMD EPYC).", "r²SCAN single point with independent-particle optics (20 atoms, 45 k-points, 1 k-point for the optics, 43 empty bands): 20 s on 4 vCPUs (AMD EPYC).", "Together these used 13 vCPU-minutes."]}}